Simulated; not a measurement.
{"formula": "C9H10BF4NO2", "space_group": "P-1", "property": "electric field gradients and quadrupole couplings", "method": {"name": "r²SCAN+rVV10", "program": "dft", "known_error": "In our tests on 74 crystals, 83 quadrupole couplings of various elements lay typically 10% from the measured ones, and within 25% four times in five, though small ones can be far off."}, "notes": ["The gradients are for atoms at rest. Vzz is the tensor's principal value of largest size. A coupling is the size of eQVzz/h, for the isotope's tabulated quadrupole moment Q (Stone, IAEA, INDC(NDS)-0833, 2021). A site's number counts its element's sites in the structure's order.", "Our tests had no ²H, and no ¹⁴N in a molecule. Where water or a CH₃, NH₃ or NH₄ group turns, a measured coupling is an average, and can be far smaller.", "The remaining notes are on the crystal's structure and ground state.", "In a crystal of molecules, the gap in r²SCAN+rVV10 was typically 35 to 45% narrower than by G₀W₀ in our tests."], "caution": "Some of these results are doubtful; see the notes after them.", "values": {"sites": {"C1": {"Vzz_1e21_V_per_m2": 1.97, "asymmetry": 0.9}, "C2": {"Vzz_1e21_V_per_m2": -3.56, "asymmetry": 0.98}, "C3": {"Vzz_1e21_V_per_m2": 2.93, "asymmetry": 0.26}, "C4": {"Vzz_1e21_V_per_m2": -3.32, "asymmetry": 0.47}, "C5": {"Vzz_1e21_V_per_m2": 3.27, "asymmetry": 0.09}, "C6": {"Vzz_1e21_V_per_m2": 2.79, "asymmetry": 0.19}, "C7": {"Vzz_1e21_V_per_m2": 2.77, "asymmetry": 0.29}, "C8": {"Vzz_1e21_V_per_m2": 4.18, "asymmetry": 0.3}, "C9": {"Vzz_1e21_V_per_m2": 3.22, "asymmetry": 0.04}, "H1": {"Vzz_1e21_V_per_m2": 2.95, "asymmetry": 0.02, "isotope": "2H", "quadrupole_coupling_size_MHz": 0.204, "highest_NQR_line_MHz": 0.154}, "H2": {"Vzz_1e21_V_per_m2": 2.87, "asymmetry": 0.09, "isotope": "2H", "quadrupole_coupling_size_MHz": 0.198, "highest_NQR_line_MHz": 0.153}, "H3": {"Vzz_1e21_V_per_m2": 3.54, "asymmetry": 0.1, "isotope": "2H", "quadrupole_coupling_size_MHz": 0.244, "highest_NQR_line_MHz": 0.19}, "H4": {"Vzz_1e21_V_per_m2": 2.49, "asymmetry": 0.04, "isotope": "2H", "quadrupole_coupling_size_MHz": 0.172, "highest_NQR_line_MHz": 0.131}, "H5": {"Vzz_1e21_V_per_m2": 2.77, "asymmetry": 0.07, "isotope": "2H", "quadrupole_coupling_size_MHz": 0.192, "highest_NQR_line_MHz": 0.147}, "H6": {"Vzz_1e21_V_per_m2": 2.83, "asymmetry": 0.07, "isotope": "2H", "quadrupole_coupling_size_MHz": 0.196, "highest_NQR_line_MHz": 0.15}, "H7": {"Vzz_1e21_V_per_m2": 2.84, "asymmetry": 0.06, "isotope": "2H", "quadrupole_coupling_size_MHz": 0.196, "highest_NQR_line_MHz": 0.15}, "H8": {"Vzz_1e21_V_per_m2": 2.81, "asymmetry": 0.06, "isotope": "2H", "quadrupole_coupling_size_MHz": 0.194, "highest_NQR_line_MHz": 0.149}, "H9": {"Vzz_1e21_V_per_m2": 2.72, "asymmetry": 0.05, "isotope": "2H", "quadrupole_coupling_size_MHz": 0.188, "highest_NQR_line_MHz": 0.143}, "H10": {"Vzz_1e21_V_per_m2": 3.03, "asymmetry": 0.04, "isotope": "2H", "quadrupole_coupling_size_MHz": 0.21, "highest_NQR_line_MHz": 0.159}, "B": {"Vzz_1e21_V_per_m2": 0.37, "asymmetry": 0.44, "Vzz_axis": "towards a neighbouring F", "isotope": "11B", "quadrupole_coupling_size_MHz": 0.363, "highest_NQR_line_MHz": 0.188}, "O1": {"Vzz_1e21_V_per_m2": 13.3, "asymmetry": 0.38, "isotope": "17O", "quadrupole_coupling_size_MHz": 8.25, "highest_NQR_line_MHz": 2.41}, "O2": {"Vzz_1e21_V_per_m2": -13.5, "asymmetry": 0.39, "isotope": "17O", "quadrupole_coupling_size_MHz": 8.37, "highest_NQR_line_MHz": 2.44}, "N": {"Vzz_1e21_V_per_m2": 2.42, "asymmetry": 0.46, "isotope": "14N", "quadrupole_coupling_size_MHz": 1.2, "highest_NQR_line_MHz": 1.04}, "F1": {"Vzz_1e21_V_per_m2": 15.2, "asymmetry": 0.02}, "F2": {"Vzz_1e21_V_per_m2": 14.3, "asymmetry": 0.04}, "F3": {"Vzz_1e21_V_per_m2": 14.3, "asymmetry": 0.01}, "F4": {"Vzz_1e21_V_per_m2": 13.3, "asymmetry": 0.22}}}, "structure": {"cell": {"a": 7.021, "b": 8.967, "c": 9.672, "alpha": 115.92, "beta": 101.65, "gamma": 103.07}, "sites": [["C", "2i", 0.2381, 0.3893, 0.0082], ["C", "2i", 0.2413, 0.3523, 0.1407], ["C", "2i", 0.251, 0.5277, 0.6303], ["C", "2i", 0.2502, 0.6956, 0.6673], ["C", "2i", 0.2535, 0.4795, 0.7482], ["C", "2i", 0.2554, 0.8171, 0.8198], ["C", "2i", 0.2562, 0.5981, 0.9033], ["C", "2i", 0.2561, 0.5508, 0.0291], ["C", "2i", 0.2592, 0.7677, 0.9374], ["H", "2i", 0.1255, 0.7895, 0.5233], ["H", "2i", 0.2198, 0.2786, 0.8922], ["H", "2i", 0.2402, 0.1674, 0.1878], ["H", "2i", 0.2353, 0.6424, 0.4322], ["H", "2i", 0.2512, 0.4371, 0.511], ["H", "2i", 0.256, 0.349, 0.7188], ["H", "2i", 0.2551, 0.9477, 0.847], ["H", "2i", 0.2624, 0.8605, 0.0573], ["H", "2i", 0.2704, 0.6551, 0.1482], ["H", "2i", 0.3813, 0.8484, 0.5785], ["B", "2i", 0.2151, 0.0326, 0.406], ["O", "2i", 0.2274, 0.1852, 0.0939], ["O", "2i", 0.2558, 0.4561, 0.2803], ["N", "2i", 0.2463, 0.7462, 0.5425], ["F", "2i", 0.0532, 0.0993, 0.4098], ["F", "2i", 0.1359, 0.8485, 0.3217], ["F", "2i", 0.3508, 0.0992, 0.563], ["F", "2i", 0.3286, 0.0901, 0.3199]], "relaxed_in": "r²SCAN+rVV10", "starting_structure": "a measured one from the Crystallography Open Database"}, "ground_state": {"method": "r²SCAN+rVV10", "program": "dft", "energy_above_hull_meV_per_atom": 154, "magnetic_order": "none"}, "notes_on_the_results": {"notes": ["By Löwdin's projections, B's p orbital along the axis of Vzz holds 0.51 electrons, and the two across it 0.51 each on average. These counts move charge from anions to cations, so they compare only between sites with like neighbours, and to about 0.03 electron. In our tests an imbalance of under 0.2 electron followed the gradient poorly.", "Where the asymmetry is near 1, Vzz's sign and axis say little.", "The remaining notes are on the crystal's structure and ground state.", "Its volume ends 7% smaller than in the measured structure from which it began. The calculation leaves out thermal and zero-point expansion."]}, "run_times": {"this_property": ["r²SCAN+rVV10 single point with electric field gradients (54 atoms, 96 k-points): 17 s on 16 vCPUs (AMD EPYC).", "r²SCAN+rVV10 single point (54 atoms, 96 k-points): 60 s on 16 vCPUs (Intel Xeon).", "Together these used 21 vCPU-minutes."]}}